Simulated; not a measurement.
{"formula": "PtGaO4", "space_group": "I4_1md", "property": "dielectric response", "method": {"name": "PBEsol+U (U = 2.5 eV on Pt) perturbation theory, at 0 K", "program": "dft", "known_error": "In our tests of PBEsol on magnetic insulators, nearly all with a U, the electronic permittivity was typically 17% above the measured one (17 crystals, whose mean errors ran from 5 to 40%), and the static one typically 15% off, mostly too high, and at worst by about 43% (19, many measured at room temperature), but no tested crystal had a moment on a 4d or 5d metal."}, "notes": ["HSE06, or a U, can also open a gap in a crystal that is really a metal, and an insulator's response then doesn't apply to it.", "The remaining notes are on the crystal's structure and ground state.", "Without a U, r²SCAN can turn an insulating oxide or halide with moments into a metal.", "r²SCAN can give a metal moments that are too large, or that the real one lacks, and can choose the wrong order."], "caution": "Some of these results are doubtful; see the notes after them.", "values": {"static_permittivity": null, "electronic_permittivity": null, "ionic_permittivity": null, "refractive_index": null, "principal_refractive_indices": null, "birefringence": null, "reflectance_below_the_gap": null, "electronic_polarisability_Å3_per_formula_unit": null, "static_permittivity_tensor": null, "electronic_permittivity_tensor": null, "born_charges_e": null, "infrared_active_frequencies_cm-1": null, "permittivity_that_each_adds": null, "other_optical_frequencies_cm-1": null, "highest_polar_longitudinal_frequency_cm-1": null}, "structure": {"cell": {"a": 6.37, "c": 6.157}, "sites": [["Pt", "4a", 0, 0, 0], ["Ga", "4a", 0, 0, 0.4854], ["O", "8b", 0, 0.3043, 0.4951], ["O", "8b", 0, 0.3068, 0.9935]], "relaxed_in": "r²SCAN", "starting_structure": "a calculated one from the Alexandria database"}, "ground_state": {"method": "r²SCAN", "program": "dft", "energy_above_hull_meV_per_atom": 34, "magnetic_order": "ferromagnetic"}, "notes_on_the_results": {"notes": ["No permittivity is given. In r²SCAN the gap is under 0.3 eV, so the crystal was relaxed again in PBEsol+U, with a U of 2.5 eV on Pt. These results are for that crystal, and the structure that is given is the one from which it began. The new cell is 0.2% larger. In PBEsol+U the crystal has no gap, so it screens a steady field completely.", "The crystal has no gap in r²SCAN, and a separate run found one of 0.21 eV in HSE06. That gap is without spin–orbit coupling, which could narrow or close it."]}, "run_times": {"this_property": ["PBEsol+U single point, 13 runs (12 atoms, spin-polarised): from 3 s (45 k-points, light settings) to 15 s (9×9×9 k-mesh) on 4 vCPUs (AMD EPYC), summing to 79 s.", "PBEsol+U search for the lowest filling of the orbitals, 2 runs (12 atoms, 3×3×3 k-mesh, spin-polarised, light settings): 3 to 4 s each on 4 vCPUs (AMD EPYC).", "PBEsol+U relaxation (12 atoms, 7×7×7 k-mesh, spin-polarised, 5 steps): 8 s on 16 vCPUs (AMD EPYC).", "PBEsol+U single point with band energies, 2 runs (12 atoms, 9×9×9 k-mesh, spin-polarised): 29 s (bands at 163 k-points) and 57 s (bands at 573 k-points) on 16 vCPUs (Intel Xeon).", "PBEsol+U single point with band energies, 3 runs (12 atoms, 9×9×9 k-mesh, spin-polarised): from 16 s (bands at 28 k-points) to 16 s (bands at 6 k-points) on 4 vCPUs (AMD EPYC), summing to 48 s.", "Together these used 34 vCPU-minutes."]}}